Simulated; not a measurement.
{"material": "amorphous Zr₀.₇Al₀.₃O₁.₈₅ on 4H-SiC", "family": "amorphous insulators on GaN and silicon carbide", "design": {"channel": "4H-SiC", "host": "Zr", "guest": "Al", "share": 0.3, "nitrogen": 0}, "what": "one cell of amorphous Zr₀.₇Al₀.₃O₁.₈₅", "formula": "Al12Zr28O74", "method": "Quenched from the melt with the learned potential PET-MAD, which also gave the vibrations, and relaxed with its cell in r²SCAN (our DFT code). The gap with vibrations is from one snapshot, so its difference from the gap at rest is noisy. A gap is at Γ. It passes over one filled level for every 20 anions, and up to as many empty ones that are spread over fewer than ten atoms. The optical permittivity is from r²SCAN in VASP.", "check_against_measurements": {"summary": "Barriers for holes were compared with 18 photoemission values from three groups, mostly of simple oxides on GaN. A change of insulator within one group's values was 0.63 eV off, against 1.03 eV for predicting no change, but among the metal oxides alone it was hardly better than predicting no change. Barriers for electrons failed the same check (1.6 eV off, no better than no change), and oxynitrides, the interface's own dipole and the other properties are unchecked.", "properties": {"barrier for holes": {"bar": "missed, with an error in a change of 0.63 eV, where 0.5 was allowed and predicting no change gives 1.03", "least_change_taken_as_resolved": "0.65 eV"}}, "failed": {"barrier for electrons": "an error in a change of 1.63 eV, against a bar of 0.50 and 1.60 for predicting no change"}}, "known_limit": "Against 12 measured cases on GaN and SiC, ten of this method's conduction edges were within about 0.8 eV, as often high as low. MgO's was about 3 eV too low, and that of an oxide of Al and Ti 1.5 eV too high. So a change in the barrier for electrons between insulators was no better than predicting none.", "caveats": ["By our own rule, a cell is partly crystallised if its cations' strongest Bragg peak is over half a perfect crystal's. Glassy ones have 0.15 to 0.4 of it, and some lie between.", "The hybrid's gaps of these glasses can miss those of real films by about 2 eV either way. Silica's is 9.9 eV against a measured 8.9 (Afanas'ev and Stesmans, 2000), and MgO's barriers on GaN are 2.3 eV for holes and 0.1 for electrons, against a measured 1.2 and 2.8 (Supardan and colleagues, 2019)."], "quench_ps": 14.4, "partly_crystallised": false, "density_g_cm3": 4.758, "optical_permittivity_zz": 4.058, "gap_ev": {"r2scan": 4.381, "hse06": 5.493, "dielectric_dependent_pbe0": 6.23, "dielectric_dependent_pbe0_with_vibrations": 6.009}, "cations": {"Al": {"anions_around": 4.583, "median_bond_angstrom": 1.827}, "Zr": {"anions_around": 6.571, "median_bond_angstrom": 2.141}}, "largest_force_left_ev_angstrom": 0.027, "structure_from_learned_potential": {"lattice_angstrom": [[11.242, 0.0, 0.0], [0.0, 11.242, 0.0], [0.0, 0.0, 11.242]], "sites_fractional": [["O", 0.3654, 0.2326, 0.9736], ["O", 0.2834, 0.1307, 0.2657], ["O", 0.617, 0.4524, 0.3045], ["Zr", 0.1481, 0.0515, 0.779], ["O", 0.7635, 0.0676, 0.9574], ["Zr", 0.3213, 0.4185, 0.0396], ["Zr", 0.6597, 0.8645, 0.4884], ["O", 0.1748, 0.2418, 0.4357], ["Zr", 0.5563, 0.3254, 0.1955], ["O", 0.5808, 0.9161, 0.018], ["O", 0.3264, 0.9178, 0.3233], ["O", 0.5726, 0.1323, 0.8792], ["O", 0.324, 0.0706, 0.7603], ["O", 0.7842, 0.8468, 0.8634], ["O", 0.175, 0.7631, 0.1902], ["Zr", 0.7259, 0.2426, 0.9019], ["Al", 0.838, 0.356, 0.6272], ["Zr", 0.0806, 0.835, 0.5723], ["O", 0.9174, 0.2256, 0.0127], ["Zr", 0.1831, 0.0449, 0.4104], ["O", 0.7104, 0.7288, 0.1588], ["Al", 0.3111, 0.768, 0.2711], ["Al", 0.1653, 0.8765, 0.0802], ["Zr", 0.3376, 0.2959, 0.3851], ["O", 0.0755, 0.8918, 0.4016], ["O", 0.9137, 0.8974, 0.6186], ["O", 0.3519, 0.1086, 0.4754], ["O", 0.698, 0.2397, 0.106], ["Zr", 0.643, 0.9698, 0.8412], ["O", 0.3293, 0.6727, 0.3858], ["O", 0.0039, 0.0975, 0.3615], ["O", 0.9616, 0.445, 0.0819], ["Al", 0.8341, 0.7989, 0.7194], ["O", 0.3027, 0.3104, 0.6902], ["O", 0.2492, 0.9247, 0.5559], ["O", 0.1726, 0.2974, 0.0827], ["Zr", 0.1257, 0.2793, 0.6027], ["O", 0.5991, 0.3448, 0.8289], ["Al", 0.0064, 0.5548, 0.698], ["O", 0.5065, 0.1639, 0.6539], ["O", 0.9556, 0.4521, 0.8262], ["Al", 0.8856, 0.5156, 0.9539], ["O", 0.3638, 0.6223, 0.6555], ["O", 0.1479, 0.6116, 0.7621], ["O", 0.9478, 0.263, 0.5643], ["Zr", 0.603, 0.5139, 0.911], ["Zr", 0.2618, 0.1366, 0.0853], ["Al", 0.8507, 0.3294, 0.1217], ["Al", 0.3857, 0.589, 0.4966], ["O", 0.1944, 0.4358, 0.9014], ["O", 0.7007, 0.3609, 0.5433], ["O", 0.828, 0.6017, 0.3897], ["Zr", 0.2759, 0.4839, 0.7398], ["O", 0.5611, 0.0207, 0.4739], ["Zr", 0.0718, 0.5941, 0.1756], ["Zr", 0.9489, 0.0387, 0.9918], ["O", 0.8044, 0.079, 0.2555], ["O", 0.1154, 0.4497, 0.6286], ["O", 0.247, 0.7718, 0.9606], ["O", 0.4097, 0.4446, 0.8596], ["O", 0.8919, 0.4989, 0.5881], ["O", 0.9522, 0.0438, 0.8119], ["O", 0.9873, 0.6446, 0.9936], ["O", 0.5144, 0.4403, 0.0646], ["Zr", 0.6747, 0.5201, 0.45], ["Al", 0.9667, 0.5634, 0.4557], ["O", 0.5212, 0.2372, 0.3797], ["O", 0.0419, 0.6663, 0.5463], ["O", 0.4366, 0.7579, 0.162], ["O", 0.0927, 0.2339, 0.7761], ["O", 0.9318, 0.7368, 0.2067], ["Zr", 0.8882, 0.088, 0.644], ["O", 0.8048, 0.2423, 0.7355], ["Al", 0.7967, 0.7234, 0.2961], ["O", 0.1264, 0.1077, 0.9556], ["Zr", 0.8428, 0.7616, 0.0288], ["O", 0.7154, 0.0153, 0.6774], ["O", 0.0833, 0.0757, 0.6029], ["Zr", 0.6217, 0.191, 0.527], ["O", 0.0268, 0.8677, 0.9824], ["O", 0.9399, 0.6928, 0.7575], ["O", 0.053, 0.5293, 0.3331], ["O", 0.7871, 0.1323, 0.4836], ["O", 0.8583, 0.3151, 0.2764], ["Zr", 0.0674, 0.3168, 0.9352], ["O", 0.495, 0.6723, 0.9014], ["O", 0.1283, 0.8719, 0.751], ["Zr", 0.4065, 0.9916, 0.6121], ["O", 0.5119, 0.1316, 0.1701], ["Zr", 0.9424, 0.9457, 0.2745], ["O", 0.3743, 0.3445, 0.2158], ["O", 0.4899, 0.8781, 0.7951], ["O", 0.8161, 0.8585, 0.38], ["O", 0.2303, 0.5419, 0.1212], ["O", 0.7048, 0.7669, 0.6341], ["Zr", 0.4394, 0.2501, 0.807], ["Zr", 0.5278, 0.6986, 0.7029], ["Zr", 0.0981, 0.7368, 0.8688], ["Al", 0.5783, 0.7796, 0.2243], ["O", 0.0781, 0.9967, 0.1537], ["Al", 0.8725, 0.1849, 0.3556], ["O", 0.6332, 0.7255, 0.3662], ["O", 0.5404, 0.5921, 0.5296], ["O", 0.3506, 0.4377, 0.4795], ["O", 0.5914, 0.9326, 0.2612], ["O", 0.3037, 0.9606, 0.0553], ["O", 0.8402, 0.9308, 0.1067], ["Zr", 0.4264, 0.8204, 0.9799], ["Zr", 0.6755, 0.0481, 0.1284], ["O", 0.4945, 0.8329, 0.5684], ["O", 0.7647, 0.4045, 0.9831], ["Zr", 0.4526, 0.0435, 0.3182], ["O", 0.6334, 0.5669, 0.7463], ["O", 0.761, 0.6175, 0.9553]]}, "structure_after_r2scan": {"lattice_angstrom": [[11.11, -0.118, -0.138], [-0.118, 11.509, -0.1], [-0.138, -0.1, 11.09]], "sites_fractional": [["O", 0.3744, 0.2433, 0.9708], ["O", 0.2832, 0.1293, 0.2697], ["O", 0.6332, 0.4373, 0.3303], ["Zr", 0.1499, 0.053, 0.7834], ["O", 0.7633, 0.0672, 0.9581], ["Zr", 0.3297, 0.4216, 0.0466], ["Zr", 0.6561, 0.867, 0.4856], ["O", 0.1752, 0.2386, 0.4411], ["Zr", 0.5652, 0.3298, 0.2044], ["O", 0.5791, 0.9172, 0.0148], ["O", 0.3259, 0.9166, 0.3245], ["O", 0.5704, 0.1292, 0.8811], ["O", 0.3267, 0.0771, 0.7624], ["O", 0.7811, 0.8456, 0.8606], ["O", 0.1727, 0.7641, 0.1864], ["Zr", 0.7211, 0.2401, 0.9077], ["Al", 0.8486, 0.3659, 0.6606], ["Zr", 0.0771, 0.833, 0.57], ["O", 0.9205, 0.2191, 0.019], ["Zr", 0.1797, 0.0458, 0.4156], ["O", 0.7005, 0.7321, 0.1504], ["Al", 0.3107, 0.769, 0.2711], ["Al", 0.1636, 0.8804, 0.0829], ["Zr", 0.3388, 0.2898, 0.3873], ["O", 0.071, 0.8927, 0.4017], ["O", 0.9137, 0.9014, 0.6152], ["O", 0.3514, 0.1066, 0.4803], ["O", 0.6953, 0.2381, 0.1089], ["Zr", 0.6426, 0.9707, 0.839], ["O", 0.3254, 0.6728, 0.3835], ["O", 0.0009, 0.0962, 0.3669], ["O", 0.9775, 0.437, 0.0641], ["Al", 0.8329, 0.8058, 0.7143], ["O", 0.3064, 0.3192, 0.6896], ["O", 0.2459, 0.9259, 0.5584], ["O", 0.19, 0.2899, 0.0946], ["Zr", 0.1264, 0.2808, 0.6086], ["O", 0.5957, 0.3441, 0.8314], ["Al", 0.0041, 0.5628, 0.6796], ["O", 0.5103, 0.1607, 0.6555], ["O", 0.9197, 0.4574, 0.7898], ["Al", 0.886, 0.5101, 0.9414], ["O", 0.3627, 0.6164, 0.6519], ["O", 0.1428, 0.609, 0.7671], ["O", 0.9465, 0.2678, 0.5852], ["Zr", 0.599, 0.5142, 0.9081], ["Zr", 0.2924, 0.1371, 0.0876], ["Al", 0.8597, 0.3302, 0.1191], ["Al", 0.3845, 0.5852, 0.4893], ["O", 0.191, 0.429, 0.9068], ["O", 0.7014, 0.3589, 0.5731], ["O", 0.8183, 0.6066, 0.3858], ["Zr", 0.2725, 0.4877, 0.7476], ["O", 0.5607, 0.0203, 0.4773], ["Zr", 0.0766, 0.5982, 0.1641], ["Zr", 0.9486, 0.0342, 0.9969], ["O", 0.8021, 0.0802, 0.2526], ["O", 0.1138, 0.4498, 0.6288], ["O", 0.245, 0.7742, 0.9588], ["O", 0.4097, 0.4589, 0.8706], ["O", 0.8864, 0.497, 0.567], ["O", 0.9558, 0.0416, 0.815], ["O", 0.9863, 0.6399, 0.9846], ["O", 0.5255, 0.4462, 0.0758], ["Zr", 0.6885, 0.5142, 0.4801], ["Al", 0.9618, 0.5651, 0.4395], ["O", 0.524, 0.2309, 0.3815], ["O", 0.0427, 0.6625, 0.5384], ["O", 0.4298, 0.7631, 0.1561], ["O", 0.1015, 0.2309, 0.7845], ["O", 0.924, 0.7304, 0.2008], ["Zr", 0.8895, 0.0923, 0.6469], ["O", 0.8041, 0.2322, 0.7471], ["Al", 0.7863, 0.7227, 0.2922], ["O", 0.1335, 0.1059, 0.9654], ["Zr", 0.8392, 0.7578, 0.0277], ["O", 0.7161, 0.0103, 0.6754], ["O", 0.0844, 0.0811, 0.6054], ["Zr", 0.6272, 0.1949, 0.5323], ["O", 0.0231, 0.8643, 0.982], ["O", 0.94, 0.7004, 0.7426], ["O", 0.0466, 0.5312, 0.3174], ["O", 0.7893, 0.1374, 0.4828], ["O", 0.8704, 0.3132, 0.2744], ["Zr", 0.0803, 0.2997, 0.9546], ["O", 0.5, 0.6787, 0.8942], ["O", 0.1293, 0.8748, 0.7503], ["Zr", 0.4089, 0.9891, 0.6141], ["O", 0.4972, 0.1278, 0.1626], ["Zr", 0.9347, 0.9466, 0.2763], ["O", 0.3826, 0.34, 0.2177], ["O", 0.4836, 0.8824, 0.7906], ["O", 0.8138, 0.8566, 0.3771], ["O", 0.2389, 0.5438, 0.1248], ["O", 0.7041, 0.7636, 0.6276], ["Zr", 0.4381, 0.2475, 0.8023], ["Zr", 0.529, 0.6973, 0.6971], ["Zr", 0.0929, 0.7414, 0.8635], ["Al", 0.5738, 0.7896, 0.2174], ["O", 0.0723, 0.9895, 0.1587], ["Al", 0.874, 0.1854, 0.3529], ["O", 0.6228, 0.7383, 0.3596], ["O", 0.5418, 0.5945, 0.5234], ["O", 0.3503, 0.437, 0.4689], ["O", 0.5888, 0.9395, 0.2569], ["O", 0.3029, 0.9626, 0.0556], ["O", 0.8348, 0.9277, 0.1051], ["Zr", 0.424, 0.8196, 0.9718], ["Zr", 0.6684, 0.0499, 0.1251], ["O", 0.4923, 0.8327, 0.5669], ["O", 0.7711, 0.4007, 0.9876], ["Zr", 0.4504, 0.043, 0.321], ["O", 0.6308, 0.5634, 0.7408], ["O", 0.7617, 0.6106, 0.9521]]}, "run_times": ["r²SCAN and HSE06 on the channel's crystal in our DFT code (8 atoms): 8 s on 16 vCPUs (Intel Xeon).", "melt, quench and vibrations of the glass with PET-MAD, 6 runs (114 atoms): 1,701 to 1,749 s each on 4 vCPUs (AMD EPYC).", "r²SCAN relaxation of the glass in our DFT code, 6 runs (114 atoms): 88 to 669 s each on 16 vCPUs (AMD EPYC).", "levels of the glass in our DFT code, once with HSE06 and twice with dielectric-dependent PBE0, 6 runs (114 atoms): 209 to 320 s each on 16 vCPUs (AMD EPYC).", "melt and quench of the insulator on the channel with PET-MAD, 10 runs (277 atoms): 839 to 2,415 s each on 16 vCPUs (AMD EPYC, Intel Xeon).", "r²SCAN relaxation of the stack in our DFT code, 10 runs (373 atoms): 201 to 491 s each on 16 vCPUs (AMD EPYC, Intel Xeon)."]}